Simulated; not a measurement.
{"formula": "CaCuSb", "space_group": "P6_3/mmc", "property": "relaxed structure and formation energy", "method": {"name": "r²SCAN", "program": "dft", "known_error": "On compounds other than oxides and halides in our tests, it missed measured formation enthalpies by 0.06 eV per atom and volumes by 1.6% on average. Its competing phases and elements may have used any of our builds. Put on one zero, their energies agreed within 0.13 meV per atom in nine of ten, but about one magnetic run in fifty ended in another state."}, "notes": ["The hull is built from a list of measured and predicted phases of these elements, in the same method. Most of those were relaxed by a learned potential and then loosely by DFT, which in a few left the potential's cell as it was.", "In our tests the cohesive energies of 22 transition metals missed by 0.4 eV per atom on average, and a compound carries its elements' errors in proportion.", "The formation energy is relative to fcc Ca, fcc Cu and rhombohedral Sb."], "caution": "Some of these results are doubtful; see the notes after them.", "structure": {"cell": {"a": 4.432, "c": 8.24}, "sites": [["Ca", "2a", 0, 0, 0], ["Cu", "2c", "1/3", "2/3", 0.25], ["Sb", "2d", "1/3", "2/3", 0.75]], "relaxed_in": "r²SCAN", "before_relaxation": {"source": "a calculated one from the Open Quantum Materials Database", "space_group": "P6_3mc", "cell": {"a": 4.519, "c": 7.573}, "sites": [["Ca", "2a", 0, 0, 0], ["Cu", "2b", "1/3", "2/3", 0.1894], ["Sb", "2b", "1/3", "2/3", 0.7725]]}}, "values": {"formation_energy_eV_per_atom": -0.791, "energy_above_hull_meV_per_atom": 0, "cohesive_energy_eV_per_atom": 3.63, "band_gap_eV": 0.0, "states_at_fermi_level_per_eV_per_atom": 0.02, "unenhanced_sommerfeld_coefficient_mJ_per_K2_per_mol_of_atoms": 0.06, "density_g_per_cm3": 5.34, "volume_Å3_per_atom": 23.36, "magnetic_order": "none", "formation_energy_with_spin_orbit_eV_per_atom": -0.79, "band_gap_with_spin_orbit_eV": 0.0, "states_at_fermi_level_with_spin_orbit_per_eV_per_atom": null, "dimensions_of_bonding": 3, "is_polar": false, "nearest_neighbours_Å": {"Cu–Sb": 2.56, "Ca–Cu": 3.28}, "neighbours": {"Ca": "6 Cu at 3.28 Å and 6 Sb at 3.28 Å", "Cu": "3 Sb at 2.56 Å and 6 Ca at 3.28 Å", "Sb": "3 Cu at 2.56 Å and 6 Ca at 3.28 Å"}, "lowest_mixture_of_other_formulas": [{"formula": "CaSb", "space_group": "P-62m", "share_of_atoms": 0.667, "formation_energy_eV_per_atom": -1.098, "structure_is_by_analogy": true}, {"formula": "Cu", "share_of_atoms": 0.333}], "energy_above_that_mixture_meV_per_atom": -59}, "measured": ["Measured at an unlisted temperature: a = 4.451 Å and c = 8.146 Å (Iandelli, Revue de Chimie Minerale 24, 28, 1987; COD 1540131). The relaxed volume is 0.3% larger.", "Measured: volume 23.29 Å³/atom (diffraction)."], "notes_on_the_results": {"notes": ["DFT reaches this structure both by itself and after a learned potential has taken the relaxation's first steps. No distortion of lower symmetry was looked for, except any that an order of spins or orbitals brings, so the crystal may be unstable against one.", "The values with spin–orbit coupling rest on a further run, with no atom moved. All the others leave it out. The states vary steeply with energy near the Fermi level, so their average can be far from the density at that level itself.", "The states at the Fermi level are averaged over about 0.1 eV. Its bands overlap so little that this average may be what gives it most of them, so they and the Sommerfeld coefficient are only rough.", "The crystal's relaxation began in space group P6_3mc with 6 atoms in the primitive cell, and ended within 0.03 Å of the higher symmetry of space group P6_3/mmc.", "Learned potentials relaxed some other structures of this formula and put them higher, and DFT didn't calculate them. The nearest is in space group F-43m, and is estimated to lie about 80 meV per atom higher.", "The relaxed crystal is itself among the listed phases, one from the Materials Project, and the Materials Project or the COD lists a sample in its space group.", "No lower state came from starting with parallel spins.", "Any gap is under 0.05 eV, as the valence and conduction bands touch or nearly do.", "With spin–orbit coupling it has no gap, as the valence and conduction bands overlap by at least 0.15 eV. Without it there is none, as they touch.", "Its bands, in r²SCAN, touch or overlap only slightly, and that functional can close a real gap."]}, "run_times": {"relaxation_and_ground_state": ["The learned potential PET-MAD, first guess at the structure, which DFT may not use (6 atoms): 16 s on 4 vCPUs (AMD EPYC).", "r²SCAN single point, 6 runs (6 atoms): from 4 s (320 k-points, light settings) to 11 s (320 k-points, spin-polarised, light settings) on 4 vCPUs (AMD EPYC), summing to 49 s.", "r²SCAN relaxation, 4 runs (6 atoms): from 5 s (144 k-points, 2 steps) to 11 s (405 k-points, 5 steps) on 4 vCPUs (AMD EPYC), summing to 33 s.", "r²SCAN single point with band energies, 2 runs (6 atoms, 405 k-points): 8 s (bands at 148 k-points) and 12 s (bands at 33 k-points) on 4 vCPUs (AMD EPYC).", "r²SCAN single point with band energies (6 atoms, 405 k-points, bands at 417 k-points): 10 s on 16 vCPUs (AMD EPYC).", "r²SCAN single point with density of states (6 atoms, 196 k-points, 1,568-point k-mesh for the density of states): 11 s on 4 vCPUs (AMD EPYC).", "r²SCAN+SOC single point with density of states (6 atoms, 196 k-points, 1,568-point k-mesh for the density of states): 19 s on 16 vCPUs (AMD EPYC).", "r²SCAN+SOC single point with band energies (6 atoms, 196 k-points, bands at 10 k-points): 16 s on 4 vCPUs (AMD EPYC).", "Together these used 17 vCPU-minutes."]}}